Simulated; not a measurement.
{"formula": "GaN", "space_group": "F-43m", "property": "point defect", "of": {"defect": "C on N's site"}, "method": {"name": "r²SCAN supercell at one k-point, searched from several starting structures in PBEsol, corrected for its size, and set against HSE06's band edges", "program": "VASP 6.6.1, with our DFT code for the band edges and the permittivity, and pydefect 0.10.1 for the correction", "known_error": "Twenty-four acceptors' levels were 0.26 eV from measured ones on average, and mostly too deep; formation energies were 0.5 eV off for Schottky and Frenkel pairs, nearly all in halides, and a like calculation of neutral oxygen vacancies was 0.8 eV off."}, "notes": ["Charges from +1 to −1 were calculated, in a supercell of 54 atoms whose images lie 9.5 Å apart. There, at one mean-value k-point, away from Γ, VASP relaxed seven defect structures with PBEsol, and then, with r²SCAN, the best at each charge that the defect held. A relaxation stops, often at its first step in the second functional, once it is predicted to gain under 4 meV more in the first or 8 meV in the second, and that gain is counted. One that runs out of steps may have up to 50 meV left. The size correction (after Kumagai and Oba) uses a static permittivity of 9.9.", "N₂ is taken as no richer than at 1000 K and 1 bar, and all else is at 0 K.", "Each charge's spin was chosen in PBEsol, at a k-point that splits degenerate levels, so a higher one may be the true one. Only the nearest neighbours are listed, so longer bonds may be left out. HSE06 often makes so wide a gap too narrow, by a few tenths of an eV or, in the widest, by over 2 eV, so levels may lie further from one edge or both than is given, and one just inside the true gap may be missed. The edges' error also passes into the formation energies of charged states, and of those with a shallow or localised carrier.", "The remaining notes are on the crystal's structure and ground state.", "The gap in r²SCAN is typically 20 to 30% too narrow, by our tests."], "caution": "Some of these results are doubtful; see the notes after them.", "values": {"host_band_gap_eV": 3.0, "stable_charges": [0, -1], "further_charges_may_be_stable": true, "transition_levels": [{"charges": "0/-1", "above_valence_band_eV": 1.2, "below_conduction_band_eV": 1.8}], "formation_energy_with_fermi_level_at_valence_band_top_eV": {"0": 2.4, "-1": 3.6}, "formation_energy_with_fermi_level_in_mid_gap_eV": 2.09, "growth_for_these_energies": {"favours_the_defect": "most", "chemical_potentials_from_elements_at_0_K_eV": {"C": 0.0, "N": -1.29}, "in_equilibrium_with": ["elemental C", "elemental Ga"]}, "unpaired_electrons": {"0": 1, "-1": 0}, "capture_of_a_carrier": {"charge_before": 0, "captures": "electron", "zero_phonon_line_eV": 1.8, "relaxation_energy_eV": 0.34, "mean_phonon_energy_meV": 62, "huang_rhys_factor": 5.5, "classical_barrier_to_nonradiative_capture_eV": 1.56, "emission_peak_if_radiative_eV": 1.46, "emission_width_at_300_K_eV": 0.38}}, "measured": ["Measured on GaN (cubic, F-43m): defect level above the valence band 215 meV (film, for C, shallow acceptor, C on N site, temperature-dependent photoluminescence).", "Measured on GaN (cubic, F-43m): defect level above the valence band 215 meV, or 0.215 eV (film, for C, shallow acceptor, C on N site, temperature-dependent photoluminescence)."], "structure": {"cell": {"a": 4.498}, "sites": [["Ga", "4a", 0, 0, 0], ["N", "4c", 0.25, 0.25, 0.25]], "relaxed_in": "r²SCAN", "starting_structure": "a calculated one from the Open Quantum Materials Database"}, "ground_state": {"method": "r²SCAN", "program": "our DFT code", "energy_above_hull_meV_per_atom": 7, "magnetic_order": "none"}, "repeats": [{"of": "the study of a defect", "report": ["With r²SCAN, our DFT code recomputed the charge states that are stable or nearly so, on VASP's structures, with its own PAW files and elemental energies. The conditions of growth, the permittivity and HSE06's shift of the band edges weren't recomputed. Our DFT code's orbitals weren't examined, so VASP's runs decide which states count, and which of them move with a band edge. VASP's values are in brackets. Counting from the valence-band top, it has (+1/0) at 0.39 eV (0.38 eV); (0/−1) at 1.20 eV (1.20 eV). The defect's formation energy in mid-gap is 2.09 eV (2.09 eV), and its emission peaks at 1.47 eV (1.46 eV). The band is 0.37 eV wide (0.38 eV) at 300 K, but that keeps the phonons' energy from VASP's forces. The light is that of the transition that was picked from VASP's levels, and its relaxation is 0.34 eV (0.34 eV).", "The repeat doesn't remove any doubt that the notes give."], "run_times": {"this_calculation": ["Our DFT code, r²SCAN single point, 6 runs (54 atoms, 1 k-point): from 13 s (charged cell) to 22 s (spin-polarised) on 4 vCPUs (AMD EPYC), summing to 98 s.", "pydefect, finite-size charge corrections, 4 runs: 2 s each on 4 vCPUs (Intel Xeon), summing to 8 s.", "Our DFT code, r²SCAN single point with band energies, 2 runs (2 atoms, 9×9×9 k-mesh): 4 s (bands at 37 k-points) and 4 s (bands at 26 k-points) on 4 vCPUs (AMD EPYC).", "Together these used 7.6 vCPU-minutes."]}}], "notes_on_the_results": {"notes": ["Aligned by the mean electrostatic potential, HSE06's valence-band top lies 0.56 eV below r²SCAN's, and its conduction-band bottom 0.29 eV above r²SCAN's, whose gap is 2.15 eV with the supercell's settings. Unless it is said below, a deep level stays put while those edges move, so its depth changes by that edge's shift.", "It isn't clear whether one of its orbitals shifts with a band edge from r²SCAN to HSE06, which leaves its donor level (between 2.62 and 3.00 eV below the conduction-band bottom) unsettled.", "At a charge of −1, it has 4 Ga at 1.92 Å, where N had 4 Ga at 1.95 Å. At a charge of 0, with one unpaired electron and 55% of the atoms' spin on one C and two N, it has 4 Ga at 1.93 to 1.98 Å, where N had 4 Ga at 1.95 Å. At a charge of +1, with two unpaired electrons, it has 4 Ga at 1.97 to 2.01 Å, where N had 4 Ga at 1.95 Å.", "At a charge of 0 the defect can capture an electron from the conduction-band bottom, which frees 1.80 eV. The atoms then move, by 1.0 amu^½ Å in mass-weighted distance, and give 0.34 eV to phonons, so the emission peaks at 1.46 eV. Of that relaxation, 0.17 eV is the correction for the cell's size, mostly for the ions' polarisation beyond it. The motion and its forces are only those within the cell. By the forces that set off that motion, the phonons' mean energy is 62 meV, and so the Huang–Rhys factor is 5.5. That makes the band 0.34 eV wide at half its height in the cold, and 0.38 eV at 300 K. The two states' parabolas cross 1.6 eV up, which is the classical barrier to capture without light. Any error in HSE06's gap passes into these energies. Stiff modes rule the phonons' mean energy, so the Huang–Rhys factor is a lower bound. In our tests in GaN, this method's emission peaks were 0.15 to 0.9 eV too low.", "The energy at a charge of +1 turns on whether one of its orbitals shifts with a band edge from r²SCAN to HSE06, so neither that nor its levels are settled. Whether a charge more positive than 0 is stable isn't known, since that turns on an energy that this method can't give.", "These numbers aren't settled, and are only for information. With the Fermi level at the valence-band top, the formation energy came out at 2.02 eV at a charge of +1. Counted from the valence-band top, the runs put the level (+1/0) at 0.38 eV.", "The remaining notes are on the crystal's structure and ground state.", "The crystal lies 7 meV per atom above another structure of this formula, one from the Materials Project in space group P6_3mc."]}, "run_times": {"this_property": ["Our DFT code, r²SCAN single point (2 atoms, 7×7×7 k-mesh): 3 s on 4 vCPUs (Intel Xeon 6975P-C).", "Our DFT code, HSE06 single point (2 atoms, 7×7×7 k-mesh): 2 s on 16 vCPUs (AMD EPYC).", "Our DFT code, r²SCAN single point with band energies (2 atoms, 9×9×9 k-mesh, bands at 4 k-points): 5 s on 4 vCPUs (AMD EPYC).", "Our DFT code, r²SCAN DFPT Γ-point phonons, permittivity and Born charges with their ground state (2 atoms, 9×9×9 k-mesh, 9×9×9 k-mesh for the density and further k-points of its own for the field's response): 14 s on 4 vCPUs (Intel Xeon Platinum 8124M).", "pydefect, finite-size charge corrections, 13 runs: 2 to 3 s each on 4 vCPUs (AMD EPYC), summing to 27 s.", "Its runs, timed or not, include those on the perfect crystal, and any on an element, but not those behind its hull of competing phases."]}}